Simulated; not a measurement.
{"formula": "AgCuF4", "space_group": "C2/c", "property": "band gap", "method": {"name": "HSE06, without phonons or spin–orbit coupling, but for the values that name the coupling", "program": "dft", "known_error": "In our one test on a compound with trivalent Cu, Ag or Au, the mixed-valent AgO, HSE06's gap was a few tenths of an eV narrower than the measured one, though it often overstates other metals' gaps between d levels."}, "notes": ["If this gap lies between the filled and the empty d levels of Ag and Cu, HSE06 may overstate it, since in pyrite it sets such levels over 1 eV farther apart than GW does (Zhang and Jiang, 2021, Front. Chem. 9, 747972).", "HSE06's band edges were sought on its k-mesh, at points where the ground state's bands lie at or near their edges, and where its own levels pointed to a narrower gap. So a place that symmetry doesn't fix is usually taken from those bands, and is only rough.", "Coordinates of k are in the reciprocal axes of the conventional cell."], "values": {"band_gap_eV": 1.18, "gap_type": "indirect", "valence_top_at": "near k = (0.2, 0, −0.5)", "conduction_bottom_at": "Γ", "least_direct_gap_eV": 1.28, "least_direct_gap_at": "Γ", "band_gap_with_spin_orbit_eV": 1.17}, "structure": {"cell": {"a": 6.941, "b": 10.234, "c": 5.447, "beta": 128.62}, "sites": [["Ag", "4e", 0, 0.1324, 0.25], ["Cu", "4e", 0, 0.61, 0.25], ["F", "8f", 0.1533, 0.2689, 0.6886], ["F", "8f", 0.2112, 0.4896, 0.2959]], "relaxed_in": "r²SCAN", "starting_structure": "a calculated one from the Alexandria database"}, "ground_state": {"method": "r²SCAN", "program": "dft", "energy_above_hull_meV_per_atom": 76, "band_gap_eV": 0.41, "magnetic_order": "none"}, "notes_on_the_results": {"notes": ["The gap with spin–orbit coupling is HSE06's, less the 0.01 eV that the coupling takes from the gap in r²SCAN on this structure.", "In hindsight, the test on AgO probably shows no error of HSE06's.", "The remaining notes are on the crystal's structure and ground state.", "Another structure of this formula, one built by analogy with a form of AgAuF₄, in space group I4/mcm, lies 28 meV per atom below the crystal."]}, "run_times": {"this_property": ["HSE06 single point with band energies (12 atoms, 90 k-points, bands at 6 k-points): 25 s on 16 vCPUs (AMD EPYC).", "r²SCAN+SOC single point with band energies (12 atoms, 90 k-points, with a search for the band edges over many further k-points): 24 s on 16 vCPUs (AMD EPYC).", "Together these used 13 vCPU-minutes.", "Of these, the runs added for a study of the band edges with spin–orbit coupling (methods run: r²SCAN+SOC) used 6.4 vCPU-minutes.", "A calculation may also rest on runs that weren't added for it."]}}